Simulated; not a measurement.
{"formula": "In2O3", "crystal": "In2O3", "space_group": "Ia-3", "property": "how much a point defect lowers the lattice thermal conductivity", "of": {"defect": "Ag on In's site", "site": "24d (0.2838, 0, 0.25)", "charge": 0, "unpaired_electrons": 0, "guest's_distance_from_that_site_in_r²SCAN_Å": 0.16, "masses_amu": {"Ag": 107.9, "In": 114.8}, "1e20_per_cm3_as_percent_of_the_atoms": 0.13}, "series": ["Defects on In's site in In2O3, at a charge of 0, as scatterers of heat", "Ag on In's site in In2O3, at each charge, as a scatterer of heat", "Ag on In's site in different crystals, at a charge of 0, as a scatterer of heat"], "method": {"programs": "VASP 6.6.1 for the forces, phono3py 4.13 for three-phonon scattering and the Boltzmann equation, FourPhonon 1.3 for four-phonon scattering, and our own scripts for the sum over the three lowest branches, isotope scattering (by Tamura's formula), relaxations, force constants and T-matrix", "steps": ["The defect's spin and starting structure were taken from a separate search of ours in VASP, among several structures. By that search's energies in r²SCAN, set against HSE06's band edges, this is its stable charge for Fermi levels from 1.17 to 2.22 eV above the valence-band top, in a gap of 2.61 eV.", "It was relaxed in r²SCAN in supercells of 80 and 160 sites, and from r²SCAN's structure in HSE06 and in PBEsol in 80, each at that method's own lattice constants. Its distances and stretching constants are given for the large supercell in r²SCAN, and for the small one in the other two.", "In each of those, force constants were calculated for the guest and its first neighbours, and for any far-moved or spin-bearing atoms and their neighbours, by moves of ±0.02 Å, with symmetry used for equivalent atoms. In r²SCAN's small supercell that was done for the nearest 13 atoms, out to about the second neighbours, and every method takes the outer ones' part from there. HSE06 and PBEsol take the change from the small supercell to the large one from r²SCAN. Further out, to about 9 Å, the change in the force constants comes from the defect's strain and the pure crystal's third-order constants.", "Each phonon's rate of scattering is the T-matrix's, which holds to all orders for one defect in an endless crystal (after Mingo and others, 2010). It's averaged over the defect's orientations, multiplied by the concentration, and added to the phonon's other rates. A rate that is given for a frequency is a weighted mean over the phonons within about 12% of it, each scaled to it as the fourth power (or within about 20% and as the square, for the pure crystal's). So near a sharp resonance it can be far from the rate at that very frequency. Mass and bonds interfere, so their separate parts don't add up to the whole. A resonance here is a frequency at which one scattering channel's phase shift rises through an odd multiple of π/2, where that channel scatters as strongly as it can. It may be sharp or very broad, and is counted only if the shift goes on by at least 0.1π before it falls back. The shifts are found with the crystal's spectrum smoothed over about 0.2% of its highest frequency, so a resonance that needs a sharper feature of that spectrum, such as a flat band's edge, isn't counted. In 200 tests on coarser grids of frequencies and wavevectors, 96% gave the same result within 3%. In the others the lowest resonance moved by up to 60%, or was found on only one grid.", "The pure crystal was relaxed in each method, at 0 K and with no thermal expansion. HSE06's was relaxed in r²SCAN with the hybrid's change in the forces and stress added, as found in a supercell of 80 atoms.", "Its harmonic force constants come from moving each atom by ±0.02 Å, in r²SCAN in a supercell of 160 atoms. HSE06's and PBEsol's are those, plus the method's own difference from r²SCAN in 80 atoms. Each supercell has one k-point, away from Γ, and a cutoff of 420 eV. The dipoles' long-range part has VASP's Born charges in PBEsol, and the electronic permittivity in r²SCAN from our DFT code. It's multiplied by 1.06 in HSE06 and 0.88 in PBEsol, as fitted to their distant force constants.", "Its third- and fourth-order constants were fitted to the forces in small, randomly shaken supercells, in r²SCAN and in PBEsol. HSE06 has no fit of its own. It takes r²SCAN's, with the third order multiplied by 1.03, the ratio of the two methods' cubic forces in one shaken supercell.", "The conductivity is the lattice's alone, with three-phonon, four-phonon and natural isotope scattering, and is a mean over directions unless one is named. Relaxation times were summed over a mesh of 343 wavevectors, except in the three lowest branches, which our own script summed over 6,000 distinct ones that crowd towards Γ. There the three- and four-phonon rates are interpolated, with the three-phonon ones near Γ calculated on meshes two and four times as fine. For longer waves than were calculated, both are taken to fall as the square of the frequency. What the full solution of the Boltzmann equation adds to the relaxation times' result was taken from a mesh of 125 wavevectors, and the tunnelling between branches was added."], "known_error": "This method missed our pass mark against measurements at 300 K. For 11 impurities that give few free carriers, r²SCAN's added thermal resistivity is typically off by a factor of 1.6, either way, where the mark was 1.5. The worst three are off by 2.5 to 3, and the conductivity itself typically by 22%. Of 21 pairs of their samples that differ clearly, 15 are in the right order. A twelfth impurity gave no result. No oxide is in that check. The change in the force constants is cut off beyond the nearest atoms, in every method alike. Against r²SCAN's own forces for a frozen sound wave, on ten dopants, that put the bonds' part of the scattering off by about 10% in the middle of the acoustic band, and by a typical factor of 1.5 (2.7 at worst) at the lowest frequencies tested, either way. Against published calculations of 12 defects, r²SCAN's added resistivity is within 40% for nine. For three shallow dopants it's about two to four times smaller than theirs, which we haven't explained."}, "results": {"r²SCAN": {"mean_conductivity_at_300_K_W_per_m_K": {"pure": 12.9, "1e17 per cm³": 12.9, "1e18 per cm³": 12.9, "1e19 per cm³": 12.8, "1e20 per cm³": 12.2, "1e21 per cm³": 9.18}, "defects_per_cm3_that_lower_it_by": {"a tenth": 2.1e+20, "half": "over 1e21"}, "with_1e20_defects_per_cm3": {"fall_at_300_K_percent": 5.3, "added_thermal_resistivity_at_300_K_m_K_per_kW": 4.3, "conductivity_at_300_K_with_part_of_the_scattering_W_per_m_K": {"the change of mass alone": 12.9, "the change of the bonds alone": 12.2}, "other_conductivities_W_per_m_K": {"at 200 K": {"pure": 22.4, "with_defects": 20.3}, "at 400 K": {"pure": 9.29, "with_defects": 8.95}, "at 600 K": {"pure": 6.12, "with_defects": 5.99}, "with boundaries that limit free paths to 20 nm, at 300 K": {"pure": 3.85, "with_defects": 3.67}, "with boundaries that limit free paths to 100 nm, at 300 K": {"pure": 6.41, "with_defects": 6.04}, "with boundaries that limit free paths to 1000 nm, at 300 K": {"pure": 10.1, "with_defects": 9.55}}, "below_which_half_of_the_heat_is_carried_by_relaxation_times_at_300_K": {"frequency_THz": {"pure": 1.6}, "free_path_nm": {"pure": 140}}, "mean_scattering_rates_of_phonons_at_300_K_per_ns": {"0.5 THz": {"by_the_defects": 0.015, "by_their_mass_alone": 5.8e-05, "by_their_bonds_alone": 0.015, "in_the_pure_crystal": 4.0}, "1 THz": {"by_the_defects": 0.21, "by_their_mass_alone": 0.00093, "by_their_bonds_alone": 0.21, "in_the_pure_crystal": 14}, "1.5 THz": {"by_the_defects": 1.1, "by_their_mass_alone": 0.005, "by_their_bonds_alone": 1.1, "in_the_pure_crystal": 30}, "2 THz": {"by_the_defects": 3.8, "by_their_mass_alone": 0.018, "by_their_bonds_alone": 4.0, "in_the_pure_crystal": 52}, "3 THz": {"by_the_defects": 18, "by_their_mass_alone": 0.13, "by_their_bonds_alone": 19, "in_the_pure_crystal": 110}, "4 THz": {"by_the_defects": 30, "by_their_mass_alone": 0.45, "by_their_bonds_alone": 30, "in_the_pure_crystal": 190}}}, "lowest_resonance": "none up to 4.8 THz, below which over 90% of the pure crystal's heat is carried", "the_guest's_neighbours": [{"to": "2 O", "distance_Å": 2.01, "stretching_constant_eV_per_Å2": 11.1}, {"to": "2 O", "distance_Å": 2.13, "stretching_constant_eV_per_Å2": 4.7}, {"to": "2 O", "distance_Å": 2.53, "stretching_constant_eV_per_Å2": 0.7}], "In's_neighbours_in_the_pure_crystal": [{"to": "2 O", "distance_Å": 2.14, "stretching_constant_eV_per_Å2": 6.1}, {"to": "2 O", "distance_Å": 2.21, "stretching_constant_eV_per_Å2": 3.6}, {"to": "2 O", "distance_Å": 2.23, "stretching_constant_eV_per_Å2": 3.3}], "principal_stiffnesses_against_moving_that_atom_alone_eV_per_Å2": {"Ag": [8.5, 25.6, 26.3], "In in the pure crystal": [12.9, 16.6, 19.3]}}, "HSE06": {"mean_conductivity_at_300_K_W_per_m_K": {"pure": 12.3, "1e17 per cm³": 12.3, "1e18 per cm³": 12.3, "1e19 per cm³": 12.2, "1e20 per cm³": 11.7, "1e21 per cm³": 9.07}, "defects_per_cm3_that_lower_it_by": {"a tenth": 2.5e+20, "half": "over 1e21"}, "with_1e20_defects_per_cm3": {"fall_at_300_K_percent": 4.6, "added_thermal_resistivity_at_300_K_m_K_per_kW": 3.9, "conductivity_at_300_K_with_part_of_the_scattering_W_per_m_K": {"the change of mass alone": 12.3, "the change of the bonds alone": 11.7}, "other_conductivities_W_per_m_K": {"at 200 K": {"pure": 21.1, "with_defects": 19.5}, "at 400 K": {"pure": 8.93, "with_defects": 8.65}, "at 600 K": {"pure": 5.99, "with_defects": 5.88}, "with boundaries that limit free paths to 20 nm, at 300 K": {"pure": 3.85, "with_defects": 3.69}, "with boundaries that limit free paths to 100 nm, at 300 K": {"pure": 6.29, "with_defects": 5.97}, "with boundaries that limit free paths to 1000 nm, at 300 K": {"pure": 9.77, "with_defects": 9.28}}, "below_which_half_of_the_heat_is_carried_by_relaxation_times_at_300_K": {"frequency_THz": {"pure": 1.6}, "free_path_nm": {"pure": 130}}, "mean_scattering_rates_of_phonons_at_300_K_per_ns": {"0.5 THz": {"by_the_defects": 0.012, "by_their_mass_alone": 5.4e-05, "by_their_bonds_alone": 0.012, "in_the_pure_crystal": 4.2}, "1 THz": {"by_the_defects": 0.18, "by_their_mass_alone": 0.00087, "by_their_bonds_alone": 0.18, "in_the_pure_crystal": 14}, "1.5 THz": {"by_the_defects": 0.88, "by_their_mass_alone": 0.0047, "by_their_bonds_alone": 0.89, "in_the_pure_crystal": 32}, "2 THz": {"by_the_defects": 3.0, "by_their_mass_alone": 0.017, "by_their_bonds_alone": 3.1, "in_the_pure_crystal": 55}, "3 THz": {"by_the_defects": 16, "by_their_mass_alone": 0.13, "by_their_bonds_alone": 17, "in_the_pure_crystal": 120}, "4 THz": {"by_the_defects": 31, "by_their_mass_alone": 0.48, "by_their_bonds_alone": 31, "in_the_pure_crystal": 210}}}, "lowest_resonance": "none up to 4.8 THz, below which over 90% of the pure crystal's heat is carried", "the_guest's_neighbours": [{"to": "2 O", "distance_Å": 1.98, "stretching_constant_eV_per_Å2": 12.0}, {"to": "2 O", "distance_Å": 2.1, "stretching_constant_eV_per_Å2": 5.3}, {"to": "2 O", "distance_Å": 2.54, "stretching_constant_eV_per_Å2": 0.4}], "In's_neighbours_in_the_pure_crystal": [{"to": "2 O", "distance_Å": 2.13, "stretching_constant_eV_per_Å2": 5.9}, {"to": "2 O", "distance_Å": 2.21, "stretching_constant_eV_per_Å2": 3.4}, {"to": "2 O", "distance_Å": 2.22, "stretching_constant_eV_per_Å2": 3.3}], "principal_stiffnesses_against_moving_that_atom_alone_eV_per_Å2": {"Ag": [9.3, 27.9, 28.9], "In in the pure crystal": [12.9, 16.7, 19.6]}}, "PBEsol": {"mean_conductivity_at_300_K_W_per_m_K": {"pure": 12.2, "1e17 per cm³": 12.2, "1e18 per cm³": 12.2, "1e19 per cm³": 12.1, "1e20 per cm³": 11.6, "1e21 per cm³": 8.77}, "defects_per_cm3_that_lower_it_by": {"a tenth": 2.2e+20, "half": "over 1e21"}, "with_1e20_defects_per_cm3": {"fall_at_300_K_percent": 5.1, "added_thermal_resistivity_at_300_K_m_K_per_kW": 4.4, "conductivity_at_300_K_with_part_of_the_scattering_W_per_m_K": {"the change of mass alone": 12.2, "the change of the bonds alone": 11.6}, "other_conductivities_W_per_m_K": {"at 200 K": {"pure": 21.1, "with_defects": 19.3}, "at 400 K": {"pure": 8.81, "with_defects": 8.49}, "at 600 K": {"pure": 5.85, "with_defects": 5.72}, "with boundaries that limit free paths to 20 nm, at 300 K": {"pure": 3.67, "with_defects": 3.49}, "with boundaries that limit free paths to 100 nm, at 300 K": {"pure": 6.1, "with_defects": 5.75}, "with boundaries that limit free paths to 1000 nm, at 300 K": {"pure": 9.62, "with_defects": 9.07}}, "below_which_half_of_the_heat_is_carried_by_relaxation_times_at_300_K": {"frequency_THz": {"pure": 1.5}, "free_path_nm": {"pure": 130}}, "mean_scattering_rates_of_phonons_at_300_K_per_ns": {"0.5 THz": {"by_the_defects": 0.016, "by_their_mass_alone": 6.3e-05, "by_their_bonds_alone": 0.016, "in_the_pure_crystal": 4.2}, "1 THz": {"by_the_defects": 0.23, "by_their_mass_alone": 0.001, "by_their_bonds_alone": 0.23, "in_the_pure_crystal": 14}, "1.5 THz": {"by_the_defects": 1.1, "by_their_mass_alone": 0.0055, "by_their_bonds_alone": 1.1, "in_the_pure_crystal": 31}, "2 THz": {"by_the_defects": 4.0, "by_their_mass_alone": 0.02, "by_their_bonds_alone": 4.2, "in_the_pure_crystal": 56}, "3 THz": {"by_the_defects": 20, "by_their_mass_alone": 0.16, "by_their_bonds_alone": 22, "in_the_pure_crystal": 120}, "4 THz": {"by_the_defects": 30, "by_their_mass_alone": 0.46, "by_their_bonds_alone": 30, "in_the_pure_crystal": 190}}}, "lowest_resonance": "none up to 4.6 THz, below which over 90% of the pure crystal's heat is carried", "the_guest's_neighbours": [{"to": "2 O", "distance_Å": 2.0, "stretching_constant_eV_per_Å2": 11.1}, {"to": "2 O", "distance_Å": 2.12, "stretching_constant_eV_per_Å2": 4.9}, {"to": "2 O", "distance_Å": 2.51, "stretching_constant_eV_per_Å2": 0.6}], "In's_neighbours_in_the_pure_crystal": [{"to": "2 O", "distance_Å": 2.14, "stretching_constant_eV_per_Å2": 5.8}, {"to": "2 O", "distance_Å": 2.21, "stretching_constant_eV_per_Å2": 3.5}, {"to": "2 O", "distance_Å": 2.23, "stretching_constant_eV_per_Å2": 3.3}], "principal_stiffnesses_against_moving_that_atom_alone_eV_per_Å2": {"Ag": [8.2, 25.4, 25.9], "In in the pure crystal": [12.3, 15.7, 18.3]}}}, "agreement": "At 300 K, 1e20 of these defects per cm³ lower the mean conductivity by 5.3% in r²SCAN, 4.6% in HSE06 and 5.1% in PBEsol. So the methods agree closely on the added resistivity, whose largest value is 1.14 times the smallest. Beside that of the In that it replaces, the guest's mean stiffness is 24% higher in r²SCAN, 34% higher in HSE06 and 28% higher in PBEsol. In every method the change of the bonds alone scatters more than that of mass. None of them has a resonance in the range that was searched.", "structure": {"host": {"cell_in_Å": {"r²SCAN": {"a": 10.176}, "HSE06": {"a": 10.151}, "PBEsol": {"a": 10.17}}, "sites_in_r²SCAN": [["In", "8a", 0.0, 0.0, 0.0], ["In", "24d", 0.2838, 0.0, 0.25], ["O", "48e", 0.0954, 0.1402, 0.6321]], "starting_structure": "a measured one from the Crystallography Open Database"}, "the_guest's_place_in_r²SCAN_as_fractions_of_the_cell": [0.268, 0.0, 0.25], "nearby_atoms_in_r²SCAN_in_Å_from_the_guest_with_x_along_a_and_y_in_the_plane_of_a_and_b": [["Ag", 0.0, 0.0, 0.0], ["O", -1.4, 0.95, 1.08], ["O", -1.4, -0.95, -1.08], ["O", 1.29, 1.29, 1.1], ["O", 1.29, -1.3, -1.1], ["O", 1.06, 1.48, -1.75], ["O", 1.06, -1.48, 1.75], ["In", -0.18, 2.19, 2.52], ["In", -0.18, -2.19, -2.52], ["In", 2.33, 2.52, -0.39], ["In", 2.33, -2.52, 0.39], ["In", 2.35, 0.04, -2.54], ["In", 2.35, -0.04, 2.54]]}, "notes": {"on all the methods": ["These values are for this defect alone, spread at random, with no clusters or precipitates. The higher concentrations may be far more than the crystal can dissolve.", "Spin–orbit coupling is left out.", "In r²SCAN, the added resistivity at 1e20 per cm³ changes by 2.9% without the finest mesh of wavevectors, by relaxation times, and by 16% if the second neighbours' own force constants come from the strain alone. So the change in the bonds reaches far, and some of it probably lies beyond the atoms that were moved.", "The pure crystal's own force constants and scattering rates were calculated once beforehand, in 3,267 core-hours, which the runs below leave out."]}, "run_times": ["r²SCAN relaxation in VASP (80 atoms): 641 s on 16 vCPUs (AMD EPYC).", "r²SCAN force constants in VASP, 3 runs (80 atoms): 655 to 2,667 s each on 16 vCPUs (AMD EPYC, Intel Xeon).", "the change in the force constants, and the supercell's stability, 4 runs: 2 to 3 s each on 4 vCPUs (AMD EPYC, Intel Xeon).", "r²SCAN relaxation in VASP (160 atoms): 2,899 s on 32 vCPUs (AMD EPYC).", "r²SCAN force constants in VASP, 4 runs (160 atoms): 2,702 to 4,356 s each on 32 vCPUs (AMD EPYC, Intel Xeon).", "the T-matrix, and the Boltzmann equation in phono3py, 3 runs: 304 to 416 s each on 16 vCPUs (AMD EPYC).", "the scattering's phase shifts, for any resonances, 3 runs: 91 to 113 s each on 16 vCPUs (AMD EPYC).", "HSE06 relaxation in VASP (80 atoms): 1,006 s on 32 vCPUs (Intel Xeon).", "HSE06 force constants in VASP, 4 runs (80 atoms): 1,315 to 2,383 s each on 32 vCPUs (AMD EPYC, Intel Xeon).", "PBEsol relaxation in VASP (80 atoms): 222 s on 16 vCPUs (AMD EPYC).", "PBEsol force constants in VASP (80 atoms): 1,629 s on 16 vCPUs (AMD EPYC)."]}